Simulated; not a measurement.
{"material": "amorphous SiO₂/largely crystalline HfO₂ with an oxide layer of 75% Ti and 25% Tc", "family": "dipole layers between amorphous silica and largely crystalline hafnia", "design": {"dopant": "Tc", "codopant": "Ti", "share": 75}, "added_cations_1e14_per_cm2": {"Tc": 1.81, "Ti": 5.44}, "method": "Learned potentials made this structure. NEP89 quenched the two films, and PET-MAD relaxed them, and then, with every mass set to 25 u, melted the middle of the stack at 5000 K, held it at 3200 K for 4.5 ps, cooled it to 1400 K in 9 ps and then to 100 K, and relaxed it. r²SCAN at 500 eV (PAW, Γ point, dipole correction) then relaxed it for up to 12 steps, towards 0.12 eV/Å. Atoms tagged 0 stayed where the potentials put them, and those tagged 2 moved as one body. The undoped stacks' and crystalline oxides' values were calculated beforehand in the DFT code, with the same PAW files. A threshold shift is the vacuum step of a blank, which is the same stack with a layer of HfO₂, less this stack's. In trials with Tc alone, no chain of bonds joined the silica to the hafnia in 8 of 11 cells. The shift of such a cell is that of two separate faces with the oxide between them, and not of a bonded gate stack.", "check_against_measurements": "This method missed its check: for six elements, differences between mean shifts were 0.32 V off, where 0.25 was allowed and predicting no change gives 0.44. That supports a large change's direction, and not its size. The other quantities are unchecked. No measured shift was compared for Tc. Measured with Ti alone, in other stacks: about +0.25 V for 1 nm of its oxide (Maeng et al., Applied Physics Letters 96, 082905, 2010).", "limits": "There is no silicon channel, gate metal or fixed charge, and the layer was put at the interface by hand. The potentials have no explicit long-range electrostatics. PET-MAD's energies favour large dipoles more than r²SCAN's do, so it probably exaggerates differences between layers. The slab's free faces can set its gap. The melt's height is fixed by an assumed volume for each oxide, which the added thickness mostly repeats.", "note": "This is one small glass. Its step scatters from glass to glass by 0.6 to 1.2 V, depending on the layer, so only the mean of many is a prediction. A state's shares are as the DFT code divides it among the atoms, and another division would give other shares.", "zero_of_the_shifts": "The blank only adds HfO₂ to HfO₂, which should shift nothing, yet its vacuum step lies 0.26 ± 0.05 V from that of the stack with no layer, for an unknown cause. So the zero of these shifts is unsure by about that much, and those from the blank were mostly more negative than the measured ones.", "threshold_shift_of_all_cells_V": {"mean": -0.349, "standard_error": 0.079, "cells": 114, "mean_from_the_stack_with_no_layer": -0.101}, "r2SCAN": {"vacuum_step_hafnia_less_silica_eV": -2.303, "slab_gap_eV": 2.589, "highest_filled_state_shares": {"O": 0.94, "Si": 0.01, "Hf": 0.03, "Ti": 0.01, "Tc": 0.0}, "lowest_empty_state_shares": {"O": 0.42, "Si": 0.0, "Hf": 0.01, "Ti": 0.18, "Tc": 0.39}, "threshold_shift_V": 1.353, "largest_force_left_eV_per_angstrom": 1.155, "dopants": {"Tc": {"effective_coordination_number": 3.9, "oxygen_bond_angstrom": 1.709, "share_of_its_oxygens_on_Si": 0.0, "share_of_its_oxygens_on_Hf": 0.25}, "Ti": {"effective_coordination_number": 4.52, "oxygen_bond_angstrom": 1.879, "share_of_its_oxygens_on_Si": 0.17, "share_of_its_oxygens_on_Hf": 0.7}}, "Si_O_Si_bridges": 45, "oxygens_on_one_Si": 6, "O_O_bonds": 0}, "structure_from_the_learned_potentials": {"cell_angstrom": [10.5, 10.5, 30.0], "elements": "O O O O Si O O Si O O O Si O O Si O O Si O O O O O O O O O O Si O Si O Si O O Si O Si O O O O Si O Si O O Si O O Si Si Si O O Si O O O O O Si Si O Si Si O Si Si Si O O O O O O O O O O Hf Hf Hf Hf Hf O Hf O O Hf Hf O O O O O O O O Hf O O O Hf Hf O Hf O O Hf Hf O Hf O O Hf O O O O O O Hf O O Hf Hf Hf O O Hf Hf Hf O Hf O O O O O O O O O O O O Ti O O Ti Ti Ti O Ti O O O O O O Ti O Tc O O O Tc O O O", "tags": "010000101011000010001100101101100111011101101010101010001111111000110110212121212221211122121222221122121221111222212111122112112111222211111221111111111111111111111111111", "positions_angstrom": [[1.927, 1.31, 7.787], [4.964, 3.974, 12.353], [3.949, 4.829, 6.016], [0.362, 1.265, 5.666], [1.901, 1.433, 6.154], [4.692, 8.739, 5.532], [6.482, 6.282, 12.382], [2.369, 4.428, 6.146], [0.914, 1.473, 12.505], [0.579, 6.617, 7.589], [0.19, 6.584, 12.163], [5.016, 5.588, 12.66], [9.398, 4.539, 7.367], [5.057, 4.369, 8.216], [8.849, 8.543, 6.211], [2.846, 0.21, 5.639], [0.891, 9.149, 12.081], [0.757, 1.27, 8.903], [10.086, 7.746, 5.49], [2.122, 8.178, 6.01], [8.932, 0.729, 12.319], [8.688, 5.113, 11.506], [7.41, 8.107, 5.578], [7.438, 3.297, 8.592], [5.302, 2.687, 10.141], [5.612, 6.641, 6.825], [4.866, 7.87, 9.63], [2.39, 8.044, 10.273], [5.364, 5.053, 6.785], [0.541, 4.029, 11.978], [4.417, 2.716, 11.501], [6.166, 9.104, 7.65], [8.04, 3.655, 7.115], [2.837, 2.909, 11.295], [0.097, 5.223, 9.7], [8.839, 8.314, 9.407], [9.86, 1.13, 8.099], [10.115, 1.036, 13.411], [4.615, 1.23, 12.122], [0.67, 2.442, 9.977], [2.357, 2.89, 5.592], [8.364, 9.725, 10.103], [7.41, 5.984, 11.068], [6.804, 4.389, 6.304], [1.254, 2.679, 11.485], [1.598, 4.3, 7.601], [4.203, 9.081, 11.875], [5.981, 8.136, 6.342], [6.602, 10.092, 12.025], [1.528, 5.65, 5.391], [5.128, 10.348, 11.454], [9.491, 1.085, 6.511], [6.083, 3.81, 9.311], [8.904, 10.156, 6.06], [3.611, 9.394, 7.838], [0.962, 7.053, 6.072], [4.564, 5.638, 14.198], [10.368, 8.119, 9.855], [7.89, 7.183, 10.086], [1.123, 10.413, 9.75], [6.422, 5.075, 10.207], [8.162, 9.935, 11.721], [3.85, 7.806, 10.911], [8.875, 8.168, 7.785], [4.966, 9.235, 8.728], [0.256, 5.11, 8.105], [3.961, 6.402, 11.698], [10.286, 5.27, 11.302], [3.306, 9.262, 6.238], [1.086, 8.973, 10.474], [5.138, 10.428, 9.81], [8.444, 2.309, 6.291], [2.668, 6.59, 24.547], [7.181, 2.443, 14.695], [2.664, 1.341, 24.55], [10.329, 7.333, 14.878], [6.166, 9.03, 24.606], [9.876, 7.918, 20.149], [4.413, 1.38, 22.596], [6.22, 6.411, 17.07], [9.667, 5.219, 23.076], [4.416, 2.634, 24.18], [0.917, 7.882, 24.177], [9.711, 4.156, 19.113], [7.915, 7.883, 24.177], [7.554, 8.476, 19.654], [0.946, 6.704, 20.486], [9.653, 0.207, 20.814], [7.915, 1.383, 22.595], [0.916, 2.632, 24.178], [0.915, 1.494, 20.351], [2.667, 9.031, 24.609], [2.758, 0.238, 20.998], [0.918, 4.104, 22.789], [0.912, 1.382, 22.594], [2.666, 3.782, 24.607], [9.665, 6.587, 24.548], [7.913, 6.632, 22.593], [0.94, 7.857, 17.194], [0.567, 2.981, 15.917], [6.164, 6.589, 24.547], [9.666, 3.778, 24.601], [10.169, 4.66, 16.754], [2.668, 10.469, 23.081], [0.348, 9.819, 16.183], [6.166, 1.34, 24.55], [6.166, 5.219, 23.077], [5.954, 1.066, 16.692], [4.5, 3.015, 18.893], [8.071, 6.733, 20.455], [4.425, 1.712, 20.48], [7.916, 9.356, 22.79], [6.166, 10.469, 23.08], [9.667, 9.027, 24.601], [6.167, 3.781, 24.604], [7.93, 1.75, 20.477], [4.414, 6.63, 22.591], [7.405, 8.018, 15.178], [6.141, 0.331, 20.977], [6.199, 2.904, 20.696], [0.793, 2.857, 18.749], [4.416, 4.104, 22.79], [4.416, 7.881, 24.178], [8.682, 8.581, 12.486], [6.259, 3.854, 16.963], [7.916, 2.634, 24.178], [3.261, 4.493, 15.233], [6.187, 4.237, 19.1], [4.416, 9.354, 22.791], [2.499, 7.983, 20.385], [2.668, 4.064, 18.962], [4.263, 6.704, 20.465], [9.668, 10.469, 23.078], [0.92, 9.355, 22.791], [2.666, 5.218, 23.077], [7.916, 4.105, 22.789], [1.248, 10.37, 19.029], [2.268, 6.251, 15.789], [6.172, 5.705, 20.806], [9.414, 9.469, 17.578], [2.643, 5.428, 20.952], [9.666, 1.337, 24.55], [0.915, 6.63, 22.593], [9.702, 5.429, 20.914], [7.722, 0.349, 19.056], [8.026, 5.536, 18.92], [6.265, 9.154, 17.46], [10.301, 8.104, 13.1], [4.317, 5.491, 18.896], [4.419, 0.25, 19.046], [0.465, 6.382, 16.262], [9.128, 9.523, 19.299], [2.838, 9.602, 19.413], [9.728, 2.756, 20.67], [6.067, 9.768, 19.386], [4.592, 8.042, 15.478], [0.77, 1.145, 16.559], [7.961, 3.069, 18.875], [2.228, 9.426, 15.556], [9.883, 2.216, 14.491], [2.529, 3.791, 16.976], [2.836, 8.045, 16.397], [10.252, 10.106, 14.265], [5.99, 2.519, 15.862], [3.436, 8.52, 17.991], [4.446, 2.783, 15.063], [0.981, 5.47, 18.93], [6.146, 7.896, 16.276], [2.6, 2.704, 20.531], [1.714, 3.716, 14.469], [5.106, 8.446, 20.148]]}, "structure_after_r2SCAN": {"cell_angstrom": [10.5, 10.5, 30.0], "elements": "O O O O Si O O Si O O O Si O O Si O O Si O O O O O O O O O O Si O Si O Si O O Si O Si O O O O Si O Si O O Si O O Si Si Si O O Si O O O O O Si Si O Si Si O Si Si Si O O O O O O O O O O Hf Hf Hf Hf Hf O Hf O O Hf Hf O O O O O O O O Hf O O O Hf Hf O Hf O O Hf Hf O Hf O O Hf O O O O O O Hf O O Hf Hf Hf O O Hf Hf Hf O Hf O O O O O O O O O O O O Ti O O Ti Ti Ti O Ti O O O O O O Ti O Tc O O O Tc O O O", "tags": "010000101011000010001100101101100111011101101010101010001111111000110110212121212221211122121222221122121221111222212111122112112111222211111221111111111111111111111111111", "positions_angstrom": [[1.927, 1.31, 7.787], [4.855, 4.024, 12.427], [3.949, 4.829, 6.016], [0.362, 1.265, 5.666], [1.901, 1.433, 6.154], [4.692, 8.739, 5.532], [6.554, 6.33, 12.335], [2.369, 4.428, 6.146], [0.915, 1.469, 12.478], [0.579, 6.617, 7.589], [0.242, 6.584, 12.15], [5.1, 5.659, 12.644], [9.398, 4.539, 7.367], [5.057, 4.369, 8.216], [8.849, 8.543, 6.211], [2.846, 0.21, 5.639], [0.98, 9.149, 12.042], [0.757, 1.27, 8.903], [10.086, 7.746, 5.49], [2.122, 8.178, 6.01], [8.926, 0.753, 12.394], [8.724, 5.119, 11.473], [7.41, 8.107, 5.578], [7.438, 3.297, 8.592], [5.327, 2.744, 10.186], [5.612, 6.641, 6.825], [4.906, 7.882, 9.647], [2.432, 8.04, 10.238], [5.364, 5.053, 6.785], [0.565, 4.034, 11.989], [4.412, 2.742, 11.512], [6.166, 9.104, 7.65], [8.04, 3.655, 7.115], [2.839, 2.886, 11.274], [0.136, 5.224, 9.7], [8.872, 8.352, 9.397], [9.86, 1.13, 8.099], [10.168, 1.022, 13.438], [4.658, 1.262, 12.127], [0.666, 2.449, 9.97], [2.357, 2.89, 5.592], [8.412, 9.775, 10.086], [7.465, 6.006, 11.022], [6.804, 4.389, 6.304], [1.256, 2.681, 11.473], [1.598, 4.3, 7.601], [4.218, 9.118, 11.871], [5.981, 8.136, 6.342], [6.635, 10.1, 11.999], [1.528, 5.65, 5.391], [5.155, 10.376, 11.444], [9.491, 1.085, 6.511], [6.097, 3.835, 9.307], [8.904, 10.156, 6.06], [3.611, 9.394, 7.838], [0.962, 7.053, 6.072], [4.82, 5.723, 14.219], [10.401, 8.134, 9.829], [7.927, 7.211, 10.058], [1.15, 10.422, 9.741], [6.438, 5.106, 10.194], [8.204, 9.963, 11.709], [3.878, 7.837, 10.914], [8.875, 8.168, 7.785], [4.966, 9.235, 8.728], [0.256, 5.11, 8.105], [3.996, 6.455, 11.74], [10.323, 5.276, 11.296], [3.306, 9.262, 6.238], [1.13, 8.972, 10.435], [5.135, 10.447, 9.8], [8.444, 2.309, 6.291], [3.156, 6.818, 24.254], [7.601, 3.693, 14.096], [3.152, 1.568, 24.257], [10.555, 7.413, 14.874], [6.653, 9.258, 24.313], [10.33, 8.107, 19.894], [4.901, 1.608, 22.303], [7.05, 7.019, 16.844], [10.154, 5.447, 22.783], [4.904, 2.861, 23.887], [1.405, 8.11, 23.885], [10.175, 4.31, 18.788], [8.402, 8.111, 23.884], [7.965, 8.683, 19.391], [1.411, 6.884, 20.18], [10.116, 0.398, 20.551], [8.403, 1.611, 22.302], [1.404, 2.86, 23.886], [1.378, 1.634, 20.022], [3.154, 9.258, 24.316], [3.248, 0.462, 20.696], [1.405, 4.332, 22.497], [1.4, 1.609, 22.301], [3.154, 4.009, 24.314], [10.152, 6.815, 24.255], [8.401, 6.86, 22.3], [1.444, 7.822, 17.027], [0.934, 2.806, 15.915], [6.652, 6.817, 24.255], [10.154, 4.006, 24.308], [10.543, 4.658, 16.633], [3.156, 10.697, 22.788], [0.78, 9.642, 15.929], [6.653, 1.568, 24.257], [6.654, 5.447, 22.784], [7.462, 1.719, 15.979], [5.023, 3.274, 18.668], [8.563, 6.938, 20.168], [4.884, 1.928, 20.206], [8.403, 9.583, 22.497], [6.654, 10.697, 22.787], [10.154, 9.255, 24.308], [6.654, 4.009, 24.312], [8.411, 1.955, 20.2], [4.902, 6.858, 22.298], [7.839, 8.723, 14.833], [6.606, 0.527, 20.68], [6.698, 3.114, 20.468], [1.119, 2.844, 18.291], [4.903, 4.331, 22.497], [4.903, 8.109, 23.885], [8.772, 8.593, 12.396], [6.768, 4.356, 16.717], [8.404, 2.861, 23.885], [3.591, 4.321, 14.996], [6.701, 4.453, 18.863], [4.904, 9.581, 22.498], [2.958, 8.148, 19.964], [3.202, 4.296, 18.696], [4.736, 6.936, 20.168], [10.155, 10.696, 22.785], [1.408, 9.583, 22.498], [3.154, 5.446, 22.784], [8.403, 4.333, 22.496], [1.685, 10.504, 18.789], [2.553, 6.136, 15.515], [6.643, 5.944, 20.511], [9.836, 9.489, 17.339], [3.135, 5.65, 20.668], [10.154, 1.564, 24.258], [1.403, 6.858, 22.3], [10.188, 5.632, 20.637], [8.22, 0.561, 18.766], [8.528, 5.724, 18.659], [6.566, 9.743, 17.082], [10.386, 8.133, 13.057], [4.761, 5.759, 18.577], [4.902, 0.548, 18.736], [0.832, 6.358, 16.122], [9.566, 9.697, 19.045], [3.345, 9.789, 19.027], [10.219, 2.946, 20.374], [6.524, 10.035, 19.05], [5.095, 8.188, 15.211], [1.428, 0.928, 16.183], [8.398, 3.252, 18.594], [2.467, 9.009, 14.896], [10.027, 2.121, 14.625], [3.036, 3.819, 16.793], [3.272, 7.958, 15.98], [10.374, 10.049, 14.176], [6.782, 3.145, 15.442], [3.726, 8.972, 17.437], [5.066, 2.822, 15.044], [1.457, 5.569, 18.666], [6.659, 8.399, 15.97], [3.014, 2.914, 20.171], [2.01, 3.434, 14.389], [5.433, 8.693, 19.638]]}, "run_times": ["melt and quench of 2 cells with the learned potential PET-MAD, 64 runs (171 atoms): 2,274 to 5,690 s each on 4 vCPUs (AMD EPYC, Intel Xeon).", "r²SCAN relaxation, 128 runs (171 atoms): 137 to 883 s each on 16 vCPUs (AMD EPYC, Intel Xeon).", "HSE06 single point, 3 runs (171 atoms): 1,009 to 1,162 s each on 16 vCPUs (AMD EPYC)."]}